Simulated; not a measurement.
{"property": "XPS core-level shifts at a defect", "host": "bixbyite Sc₂O₃", "formula": "Sc2O3", "space_group": "Ia-3", "defect": "Al on a site of Sc next to a vacancy of O", "symbol": "Al_Sc–v_O(0)", "charge": 0, "series": ["Core-level shifts of Al in bixbyite Sc₂O₃", "Core-level shifts of the host's atoms around a guest on a site of Sc next to a vacancy of O in bixbyite Sc₂O₃"], "method": "Every value is calculated by DFT, and not measured, in the plane-wave PAW program VASP 6.6.1. The cell has 160 sites, on a lattice from r²SCAN in our DFT code, with one mean-value k-point, a cutoff of 410 eV and the PAW files Al_GW, O and Sc_sv. The start is the lowest state of this charge in an earlier search of many sites, shapes and spins, in r²SCAN and HSE06. Its relaxation is in the meta-GGA r²SCAN, as a closed shell. That state's bonds, charges and core levels are used to choose at most three atoms, within 5.5 Å of the defect. On that structure, r²SCAN, the screened hybrid HSE06 and the GGA PBEsol give each one's binding energy as the difference of two total energies (ΔSCF), without and with a whole core hole. Its electron leaves the cell, the valence electrons relax, and the atoms and the other core electrons are held. The hole has no spin, and there is no spin–orbit coupling. Such an energy holds a constant of the PAW file, so only its shift is given, from a reference in the same supercell. Our own code aligns each cell with the perfect one by its far atoms' core levels, and takes out the potential of a charged defect's images, as Kumagai and Oba's point charges (Phys. Rev. B 89, 195205) in the crystal's calculated static permittivity. Bader charges are from critic2, with the smooth valence density summed in the whole density's basins, so they can differ from all-electron ones. The warm-ups start from neutral atoms' density, which in a charged cell draws a harmless warning from VASP's mixer (BRMIX).", "definitions": "A positive shift is to a higher binding energy. It's that between two peaks of one sample, with one Fermi level, in the limit of few defects. A defect that moves the Fermi level also moves all the peaks together, which isn't counted. A charged defect's own potential is counted, with no screening by free carriers or by a nearby defect of the other sign. The initial-state part is from the Kohn–Sham core level in the ground state, and the screening part is the rest, which is negative where the electrons screen the hole better than at the reference. The final state is the one that an SCF with a closed shell reached, and there are no satellites, widths or intensities. Few atoms lie beside a dilute defect, so a shift doesn't show that its peak could be seen. A small v is a vacancy.", "lab_check": "This method missed its lab check, whose mark was a mean miss of 25%. On 36 shifts of a host's atom with one or two known bonds changed, r²SCAN's mean miss was 0.63 eV, or 56% of the measured shifts' mean size (59% in HSE06 and 52% in PBEsol). Of the 34 that were measured at 0.3 eV or more, it gave 33 the right sign and 1 almost no shift, but it gave the smaller shift of Si–H in silicon the wrong sign. All are lines of O, C, Si, Ge or As, so no metal's line was checked, and none was measured at a lone defect in a bulk crystal. They are of the same bond at a surface, at an interface or in a film, where its strain, screening and charge differ. Our shift was too large in 13 of the 14 where our defect was charged (mostly O–H), and too small in 15 of the 22 where it was neutral. On 6 shifts between two forms of a guest, mostly in heavily doped or implanted samples, r²SCAN's mean miss was 2.55 eV (89%), with every sign right. Most of that miss is from two shifts in SiO₂ between forms of opposite charge, which it made about 2.5 times too large.", "known_error": "In our tests in r²SCAN, a cell about twice as large moved 35 shifts at 16 charged defects by a mean 0.02 eV (1.5% of their mean size) and at most 0.08, and 12 shifts at 6 neutral ones by a mean 0.04 eV (6%) and at most 0.15, at a deep defect in silicon. A cutoff of 600 eV with harder PAW files for the light elements moved 20 shifts by a mean 0.01 eV (0.7%). Like atoms' core levels in the perfect cells differ by up to 0.04 eV, and mostly by under 0.01, so a shift of under 0.1 eV means little. Searching 61 defects again, with three times the random moves, found a lower state at 7 of their 183 stable charges (4%).", "notes": ["Any electrons in the empty site are counted in its neighbours' Bader charges, and can be shared out unevenly among like atoms, so only their sum is reliable.", "In our tests on a few gas molecules, the frozen core of this PAW file for Al put two Al 2p shifts a mean 0.15 eV (12%) off all-electron ΔSCF's in PySCF."], "lines": [{"line": "Al 2p", "atom": "Al1", "which": "the defect's own Al", "neighbours_in_r²SCAN": "5 O at 1.90 to 1.97 Å", "Bader_charge_in_r²SCAN_e": 2.29, "against": "the line of Al_Sc(0) in the same crystal", "shift_eV": {"r²SCAN": -0.49, "HSE06": -0.45, "PBEsol": -0.42}, "agreement_between_methods": "The three methods agree on the sign. They span 0.07 eV, or 15% of their mean size.", "parts_in_r²SCAN_eV": {"initial_state": -0.02, "screening": -0.47}, "alignment_and_images_included_in_r²SCAN_eV": -0.03, "reference_sites_in_r²SCAN": [{"neighbours": "6 O at 1.97 Å", "Bader_charge_e": 2.52}]}, {"line": "O 1s", "atom": "O6", "which": "the O whose bonds the defect changes most, or one of several such, which is on or near a site of its own, 2.0 Å from the nearest part of the defect", "neighbours_in_r²SCAN": "1 Al at 1.97 Å and 3 Sc at 2.10 to 2.16 Å", "Bader_charge_in_r²SCAN_e": -1.47, "against": "the line of O in the perfect crystal", "shift_eV": {"r²SCAN": -0.05, "HSE06": -0.08, "PBEsol": -0.05}, "agreement_between_methods": "The three methods agree that it's within 0.1 eV of zero. They span 0.03 eV.", "parts_in_r²SCAN_eV": {"initial_state": -0.08, "screening": 0.03}, "alignment_and_images_included_in_r²SCAN_eV": -0.05, "reference_sites_in_r²SCAN": [{"neighbours": "4 Sc at 2.08 to 2.16 Å", "Bader_charge_e": -1.38}]}, {"line": "Sc 2p", "atom": "Sc9", "which": "the Sc whose bonds the defect changes most, or one of several such, which is on or near a site of its own, 2.1 Å from the nearest part of the defect", "neighbours_in_r²SCAN": "5 O at 2.07 to 2.15 Å", "Bader_charge_in_r²SCAN_e": 1.56, "against": "the line of Sc on the same kind of site in the perfect crystal", "shift_eV": {"r²SCAN": -1.16, "HSE06": -1.41, "PBEsol": -1.0}, "shift_from_the_mean_line_of_all_its_sites_eV": {"r²SCAN": -1.19, "HSE06": -1.44, "PBEsol": -1.02}, "agreement_between_methods": "The three methods agree on the sign. They span 0.41 eV, or 34% of their mean size.", "parts_in_r²SCAN_eV": {"initial_state": -0.28, "screening": -0.88}, "alignment_and_images_included_in_r²SCAN_eV": -0.05, "reference_sites_in_r²SCAN": [{"share": 0.25, "neighbours": "6 O at 2.12 Å", "Bader_charge_e": 2.08, "shift_from_the_mean_eV": 0.07}, {"is_this_atom's": true, "share": 0.75, "neighbours": "6 O at 2.08 to 2.16 Å", "Bader_charge_e": 2.07, "shift_from_the_mean_eV": -0.02}]}], "structure_in_r²SCAN": {"shape": "One Al lies on a 6-fold site of Sc, with 5 O at 1.90 to 1.97 Å. A 4-fold site of O is empty, 2.20 Å from the Al. The site of Sc that holds Al is of kind 1 of 2, which has 6 O at 2.12 Å in the perfect crystal.", "largest_force_eV_per_Å": 0.03, "triplet_above_the_closed_shell_at_this_structure_and_k_point_eV": 0.98, "nearest_and_most_shifted_atoms": {"columns": "atom, x, y and z (Å from the defect's middle), Bader charge (e), and initial-state shift (eV; Al 2p, O 1s and Sc 2p) from its own site in the perfect crystal, or for one of the defect's own atoms from its reference", "rows": ["Al1 -0.487 0.724 0.673 +2.29 -0.02", "O2 -1.282 1.974 1.864 -1.47 -0.06", "O3 0.777 -0.160 1.857 -1.50 +0.02", "O4 0.830 1.860 -0.209 -1.49 +0.02", "O5 -1.702 1.499 -0.667 -1.47 -0.07", "O6 -1.764 -0.557 1.456 -1.47 -0.08", "Sc7 -0.449 -1.794 -2.188 +1.85 -0.11", "Sc8 1.996 -1.431 0.611 +1.81 -0.35", "Sc9 1.626 0.684 -1.792 +1.56 -0.28", "O10 0.936 -0.624 -3.304 -1.40 +0.05", "O11 3.151 -0.260 -0.766 -1.40 +0.01", "O12 -1.385 -2.847 -0.680 -1.40 +0.05", "Sc13 -2.892 2.740 0.634 +2.07 +0.02", "Sc14 -2.531 0.653 3.055 +2.07 +0.01", "Sc15 -0.476 3.083 -1.453 +2.07 +0.04", "O16 0.947 -2.934 1.562 -1.39 +0.04", "Sc17 1.987 3.452 0.629 +2.07 +0.09", "Sc18 2.341 0.676 3.047 +2.07 +0.07"]}, "references": {"Al_Sc(0)": "One Al lies on a 6-fold site of Sc, with 6 O at 1.97 Å. The site of Sc that holds Al is of kind 1 of 2, which has 6 O at 2.12 Å in the perfect crystal."}, "primitive_cell_Å": ["4.9169 4.9169 4.9169", "4.9169 -4.9169 -4.9169", "-4.9169 4.9169 -4.9169"], "supercell_matrix": [[1, 2, 1], [-2, -1, -1], [-1, 0, 1]], "nearest_image_Å": 13.9}, "run_times": ["r²SCAN relaxation in VASP, with core levels and a triplet's single point, 2 runs (159 to 160 atoms): 793 to 1,135 s each on 16 vCPUs (AMD EPYC, Intel Xeon).", "r²SCAN relaxation of the perfect cell in VASP, with core levels (160 atoms): 527 s on 16 vCPUs (AMD EPYC).", "r²SCAN single point in VASP, and its Bader charges in critic2, 3 runs (159 to 160 atoms): 238 to 427 s each on 16 vCPUs (AMD EPYC).", "r²SCAN single points without a core hole and with each, in VASP, from a semilocal warm-up, 4 runs (159 to 160 atoms): 602 to 2,475 s each on 16 vCPUs (AMD EPYC).", "HSE06 single point without a core hole, in VASP, from a semilocal warm-up, 3 runs (159 to 160 atoms): 1,832 to 2,048 s each on 16 vCPUs (AMD EPYC, Intel Xeon).", "HSE06 single point with a core hole, in VASP, from a semilocal warm-up, 7 runs (159 to 160 atoms): 1,516 to 2,953 s each on 16 vCPUs (AMD EPYC).", "PBEsol single points without a core hole and with each, in VASP, from a semilocal warm-up, 4 runs (159 to 160 atoms): 377 to 1,525 s each on 16 vCPUs (AMD EPYC, Intel Xeon).", "PBEsol single point without a core hole, in VASP, from a semilocal warm-up (160 atoms): 157 s on 16 vCPUs (AMD EPYC)."]}